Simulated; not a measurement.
{"formula": "Rb2Ti6O13", "space_group": "C2/m", "property": "Bader charges", "method": {"name": "r²SCAN, with Bader's analysis of the density", "program": "our DFT code", "known_error": "In our tests on over 100 crystals, our DFT code's and VASP's mean charges of an element differed by 0.01 e in the median, and by about 0.3 e at most, in perchlorates, where our DFT code's match a calculation with all the electrons."}, "notes": ["Sites are numbered by element in the order of the structure's list, and are given only where an element's atoms differ by 0.05 e or more.", "A Bader charge is not an oxidation state: in a salt it's usually smaller, and in an alloy it also counts how the atoms share the space.", "Our own script averages the atoms' charges, and gives any maximum of the density on a bond between two like atoms of a non-metal or metalloid to those atoms.", "The remaining notes are on the crystal's structure and ground state.", "In a wide-gap oxide of Ti, V, Nb, Ta, Mo or W, the gap in r²SCAN is typically 0 to 15% below the measured edge of absorption, by our tests."], "structure": {"cell": {"a": 15.974, "b": 3.812, "c": 9.123, "beta": 100.49}, "sites": [["Rb", "4i", 0.455, 0, 0.2503], ["Ti", "4i", 0.1144, 0, 0.0953], ["Ti", "4i", 0.1742, 0, 0.4376], ["Ti", "4i", 0.234, 0, 0.78], ["O", "2a", 0, 0, 0], ["O", "4i", 0.0824, 0, 0.2896], ["O", "4i", 0.1393, 0, 0.6155], ["O", "4i", 0.1697, 0, 0.9172], ["O", "4i", 0.2383, 0, 0.2383], ["O", "4i", 0.2963, 0, 0.5718], ["O", "4i", 0.3588, 0, 0.89]], "relaxed_in": "r²SCAN", "starting_structure": "a calculated one from the Materials Project"}, "values": {"mean_charges_e": {"Rb": 0.87, "Ti": 2.32, "O": -1.21}, "charges_of_unlike_sites_e": {"O1": -1.19, "O2": -1.17, "O3": -1.17, "O4": -1.14, "O5": -1.28, "O6": -1.28, "O7": -1.22}, "mean_basin_volumes_Å3": {"Rb": 23.5, "Ti": 7.1, "O": 13.9}}, "ground_state": {"method": "r²SCAN", "program": "our DFT code", "energy_above_hull_meV_per_atom": 0, "magnetic_order": "none"}, "run_times": {"this_property": ["Our DFT code, r²SCAN single point with Bader charges (21 atoms, 150 k-points): 15 s on 16 vCPUs (AMD EPYC)."]}}